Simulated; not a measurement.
{"formula": "Y2O3", "space_group": "C2/m", "property": "point defect", "of": {"defect": "Co on Y's site", "site": ["Y", "4i", 0.4671, 0, 0.1866]}, "method": {"name": "r²SCAN supercell at one k-point, searched from several starting structures in PBEsol, corrected for its size, and set against HSE06's band edges", "program": "VASP 6.6.1, with our DFT code for the band edges and the permittivity, and pydefect 0.10.1 for the correction", "known_error": "Twenty-nine levels of Ti to Cu, nearly all in tetrahedral semiconductors, were 0.2 eV from measured ones on average, but both in gaps of over 3.5 eV were 0.8 too high; formation energies were 0.5 eV off for Schottky and Frenkel pairs, nearly all in halides, and a like calculation of neutral oxygen vacancies was 0.8 eV off."}, "notes": ["An electron that might trap itself beside it wasn't sought. Places off the site weren't searched at a charge of 0, and so small an ion may lie lower at one. Only the nearest neighbours are listed, so longer bonds may be left out.", "The remaining notes are on the crystal's structure and ground state.", "A real form can lie above another if it is made at high pressure or temperature. DFT can also misrank two forms, as r²SCAN puts rutile above anatase, and hcp Co above bcc.", "The gap in r²SCAN is typically 20 to 30% too narrow, by our tests."], "caution": "Some of these results are doubtful; see the notes after them.", "values": {"stable_charges": null, "transition_levels": null, "formation_energy_with_fermi_level_at_valence_band_top_eV": null, "formation_energy_with_fermi_level_in_mid_gap_eV": null}, "structure": {"cell": {"a": 13.947, "b": 3.489, "c": 8.613, "beta": 100.2}, "sites": [["Y", "4i", 0.1353, 0, 0.4875], ["Y", "4i", 0.1906, 0, 0.137], ["Y", "4i", 0.4671, 0, 0.1866], ["O", "2a", 0, 0, 0], ["O", "4i", 0.0291, 0, 0.6569], ["O", "4i", 0.2934, 0, 0.3767], ["O", "4i", 0.3254, 0, 0.0302], ["O", "4i", 0.3724, 0, 0.7177]], "relaxed_in": "r²SCAN", "starting_structure": "a calculated one from the Materials Project"}, "ground_state": {"method": "r²SCAN", "program": "our DFT code", "energy_above_hull_meV_per_atom": 34, "magnetic_order": "none"}, "notes_on_the_results": {"notes": ["Charges from +4 to −2 were calculated, in a supercell of 75 atoms whose images lie 10.2 Å apart. There, at one mean-value k-point, away from Γ, VASP relaxed 38 defect structures with PBEsol, and then, with r²SCAN, the best at each charge that the defect held. A relaxation stops, often at its first step in the second functional, once it is predicted to gain under 4 meV more in the first or 8 meV in the second, and that gain is counted. One that runs out of steps may have up to 50 meV left. The size correction (after Kumagai and Oba) uses a static permittivity of 17 to 26 by axis. Of three sites it is on the one that is lowest at a charge of 0, by 0.92 and 1.23 eV in PBEsol. Its other charges were started only there, and on another site its levels may differ.", "The band edges are HSE06's, by our DFT code, 5.6 eV apart. Aligned by the mean electrostatic potential, HSE06's valence-band top lies 0.74 eV below r²SCAN's, and its conduction-band bottom 0.27 eV above r²SCAN's, whose gap is 4.59 eV with the supercell's settings. Unless it is said below, a deep level stays put while those edges move, so its depth changes by that edge's shift.", "The defect's levels aren't settled, since at a charge of +3 a run didn't finish or didn't settle.", "The study goes on without counting those runs of the defect, so none of the numbers below is settled. As the Fermi level rises through the gap, the defect's charge goes from +3 to +2, then +1, then 0, then −1, then −2. (+3/+2) lies 0.41 eV above the valence-band top and 5.20 eV below the conduction-band bottom. (+2/+1) lies 0.71 eV above the valence-band top and 4.90 eV below the conduction-band bottom. (+1/0) lies 1.23 eV above the valence-band top and 4.38 eV below the conduction-band bottom. (0/−1) lies 2.49 eV above the valence-band top and 3.11 eV below the conduction-band bottom. (−1/−2) lies 4.84 eV above the valence-band top and 0.77 eV below the conduction-band bottom.", "At a charge of 0, with four unpaired electrons and 78% of the atoms' spin on one Co, it has 4 O at 1.90 to 1.95 Å, where Y had 6 O at 2.19 to 2.47 Å (of which 2 O are now 2.86 Å away), and lies 0.3 Å off the site. At a charge of −1, with three unpaired electrons and 90% of the atoms' spin on one Co, it has 4 O at 2.03 Å, where Y had 6 O at 2.19 to 2.47 Å (of which 2 O are now 2.81 Å away). At a charge of +1, with five unpaired electrons and 66% of the atoms' spin on one Co, it has 4 O at 1.82 to 1.93 Å, where Y had 6 O at 2.19 to 2.47 Å (of which 2 O are now 2.82 Å away), and lies 0.3 Å off the site. At a charge of +2, with two unpaired electrons and 72% of the atoms' spin on one Co, it has 6 O at 1.78 to 2.23 Å, where Y had 6 O at 2.19 to 2.47 Å. At a charge of −2, with two unpaired electrons and 93% of the atoms' spin on one Co, it has 6 O at 2.12 to 2.63 Å, where Y had 6 O at 2.19 to 2.47 Å.", "Formation energy, not settled: 0.72 eV with the Fermi level in mid-gap (−1.32 eV at the valence-band top and −2.85 eV at the conduction-band bottom), under the conditions of growth that favour the defect most, with chemical potentials, counted from the elements at 0 K, of −1.80 eV for Co and −7.94 eV for Y, in equilibrium with solid YCoO₃ from the Materials Project. Where the energy is below zero, the defect would form until it had moved the Fermi level.", "At a charge of 0 the defect can capture an electron from the conduction-band bottom, which frees 3.11 eV. Its luminescence isn't settled, since its levels aren't, so these numbers are only for information. The atoms then move, by 1.8 amu^½ Å in mass-weighted distance, and give 1.00 eV to phonons, so the emission peaks at 2.12 eV. Of that relaxation, 0.38 eV is the correction for the cell's size, mostly for the ions' polarisation beyond it. The motion and its forces are only those within the cell. By the forces that set off that motion, the phonons' mean energy is 65 meV, and so the Huang–Rhys factor is 15. That makes the band 0.60 eV wide at half its height in the cold, and 0.65 eV at 300 K. The two states' parabolas cross 1.1 eV up, which is the classical barrier to capture without light. Any error in HSE06's gap passes into these energies.", "At a charge of +3 at least one starting structure didn't settle, or rearranged the whole cell, and is left out. Where Co has a partly filled d or f shell, its levels are less sure, since r²SCAN misplaces such a shell.", "The remaining notes are on the crystal's structure and ground state.", "The crystal lies 34 meV per atom above another structure of this formula, a measured one (COD 1513300) in space group Ia-3."]}, "run_times": {"this_property": ["Our DFT code, r²SCAN single point (15 atoms, 60 k-points): 8 s on 4 vCPUs (AMD EPYC).", "Our DFT code, HSE06 single point with band energies (15 atoms, 36 k-points, bands at 3 k-points): 51 s on 16 vCPUs (AMD EPYC).", "Our DFT code, r²SCAN single point with band energies (15 atoms, 108 k-points, bands at 4 k-points): 9 s on 4 vCPUs (AMD EPYC).", "Our DFT code, r²SCAN DFPT Γ-point phonons, permittivity and Born charges with their ground state (15 atoms, 60 k-points, further k-points of its own for the field's response): 31 s on 16 vCPUs (Intel Xeon).", "pydefect, finite-size charge corrections, 41 runs: 2 to 10 s each on 4 vCPUs, summing to 1.7 min.", "Its runs, timed or not, include those on the perfect crystal, and any on an element, but not those behind its hull of competing phases."]}}